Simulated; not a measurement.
{"formula": "BaAg8S5", "space_group": "P2_1/m", "property": "effective masses", "method": {"name": "r²SCAN without spin–orbit coupling or phonons, as the bare bands' conductivity masses, averaged over each edge's carriers at 300 K", "program": "The DFT code and BoltzTraP2 26.3.1", "known_error": "In our tests against HSE06 with spin–orbit coupling, r²SCAN's mean masses were 8% off for the electrons of 12 semiconductors and 13% off for the holes of nine, which were mostly too light."}, "notes": ["A carrier's mass is the harmonic mean over directions.", "The distance to the next band is the least at one k-point, among the states within 0.1 eV of the edge.", "Coordinates of k are in the reciprocal axes of the conventional cell.", "The remaining notes are on the crystal's structure and ground state.", "r²SCAN puts Cu's and Ag's filled d levels too high, so such a compound's gap is typically 0.6 to 1.1 eV too narrow, and can close."], "structure": {"cell": {"a": 7.863, "b": 17.432, "c": 9.006, "beta": 108.35}, "sites": [["Ag", "2a", 0, 0, 0], ["Ag", "2d", 0.5, 0, 0.5], ["Ag", "4f", 0.0654, 0.1614, 0.8733], ["Ag", "4f", 0.0628, 0.0047, 0.3525], ["Ag", "4f", 0.1115, 0.1608, 0.543], ["Ag", "4f", 0.1228, 0.1627, 0.221], ["Ag", "4f", 0.2464, 0.5979, 0.9219], ["Ag", "4f", 0.3141, 0.0477, 0.7859], ["Ag", "4f", 0.3691, 0.0479, 0.15], ["Ba", "2e", 0.5707, 0.25, 0.7499], ["Ba", "2e", 0.6079, 0.25, 0.2899], ["S", "2e", 0.8868, 0.25, 0.0708], ["S", "2e", 0.9155, 0.25, 0.6247], ["S", "4f", 0.2195, 0.5707, 0.638], ["S", "4f", 0.2279, 0.5736, 0.2015], ["S", "4f", 0.3756, 0.135, 0.4569], ["S", "4f", 0.404, 0.1512, 0.975]], "relaxed_in": "r²SCAN", "starting_structure": "a measured one from the Crystallography Open Database"}, "values": {"electron_mass_mₑ": 0.35, "electron_masses_by_direction_mₑ": {"at 19° from the normal to the ab plane": 0.33, "at 19° from a": 0.36, "along b": 0.37}, "electron_density_of_states_mass_mₑ": 0.34, "effective_density_of_conduction_states_at_300_K_per_cm3": 4.9e+18, "conduction_bottom_at": "Γ", "distance_to_the_next_conduction_band_eV": 0.21, "hole_mass_mₑ": 0.69, "hole_masses_by_direction_mₑ": {"at 5° from the normal to the ab plane": 0.57, "along b": 0.68, "at 5° from a": 0.88}, "hole_density_of_states_mass_mₑ": 0.67, "effective_density_of_valence_states_at_300_K_per_cm3": 1.4e+19, "valence_top_at": "zone-boundary point k = (0, 0, 0.5)", "distance_to_the_next_valence_band_eV": 0.2}, "ground_state": {"method": "r²SCAN", "program": "dft", "energy_above_hull_meV_per_atom": 0, "magnetic_order": "none"}, "run_times": {"this_property": ["r²SCAN single point with band energies, 8 runs (56 atoms, 20 k-points): from 49 s (bands at 20 k-points) to 4.8 min (bands at 251 k-points) on 16 vCPUs (AMD EPYC), summing to 28 min.", "BoltzTraP2, band interpolation and Boltzmann transport (56 atoms, 6 bands, 597 irreducible k-points): 9 s on 4 vCPUs (AMD EPYC).", "Together these used 7.4 vCPU-hours."]}}